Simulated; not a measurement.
{"formula": "BaSm2Ti3O10", "space_group": "Cmcm", "property": "orbital make-up of the electronic states", "method": {"name": "r²SCAN, with Löwdin's projections of the states", "program": "our DFT code", "known_error": "In our tests on 61 crystals, our DFT code and VASP agreed within 0.05 eV on a centre and 1 point on a share nine times in ten, but another choice of orbitals often changes a share by 10 to 60% of itself, and typically moves a centre by 0.1 eV, or by 0.3 for an early metal's d and 0.7 for a metal's p."}, "notes": ["Our DFT code projects the states on free atoms' orbitals, made orthogonal by Löwdin's method, and our own script averages over energy, so counts and shares are approximate.", "A shell's centre is the mean energy of the middle 80% of its filled states, over all its element's atoms, and its marks are the means around their 10% and 90% points. Its count includes its share of the bonds, so a formally empty shell has one too.", "What a shell has below the lowest energy that is counted, as in the 2s bands of N, O and F, is left out, so its count can be short.", "Energies are from the valence-band top, and states are counted down to −12 eV, or −17 for Ba 5p. A shell may have gaps between its marks, so its centre is a mean and needn't be a level. Weight in a distant band can pull a mark far out, and the centre too.", "The shares of the highest filled and the lowest empty state are means over any states that are degenerate with them. Those within 0.3 eV can differ, since a flatter band nearby can outweigh that state.", "The rest of the states lies in shells that aren't named, such as most elements' outer s, or in no orbital, as between the atoms. Most metals' empty p shells aren't projected on, so their neighbours' counts and shares take in part of that weight.", "The empty d shell of Ba is projected on for the shares, and not for the counts.", "The d shells of Ba and Sm are wide enough to take in part of the neighbours' states, so their weight in the filled states can be too high.", "These states are calculated without spin–orbit coupling, which would split Ba 5p.", "The remaining notes are on the crystal's structure and ground state.", "Sm is calculated as trivalent, with its 4f electrons held in the core, so their moment and levels are left out. Its PAW file is pslibrary's, regenerated with an added f projector that was set by agreement with VASP.", "Sm's empty 4f level may really lie below the conduction band, and narrow the gap.", "The gap in r²SCAN is usually too narrow, unless a real 4f level lies inside it."], "structure": {"cell": {"a": 3.88, "b": 28.057, "c": 7.603}, "sites": [["Ba", "4c", 0, 0.2565, 0.25], ["Sm", "4c", 0, 0.4273, 0.25], ["Sm", "4c", 0, 0.5805, 0.25], ["Ti", "4a", 0, 0, 0], ["Ti", "8f", 0, 0.1454, 0.5053], ["O", "4b", 0, 0.5, 0], ["O", "4c", 0, 0.1472, 0.25], ["O", "4c", 0, 0.8787, 0.25], ["O", "4c", 0, 0.9812, 0.25], ["O", "8f", 0, 0.0664, 0.0599], ["O", "8f", 0, 0.2068, 0.5481], ["O", "8f", 0, 0.3705, 0.008]], "relaxed_in": "r²SCAN", "starting_structure": "a calculated one from the Materials Project"}, "values": {"filled_shells": {"Ba 5p": {"electrons_per_atom": 5.9, "centre_eV": -10.35, "lower_mark_eV": -10.7, "upper_mark_eV": -9.1}, "Sm 5d": {"electrons_per_atom": 1.2, "centre_eV": -2.89, "lower_mark_eV": -4.3, "upper_mark_eV": -1.0}, "Ti 3d": {"electrons_per_atom": 2.0, "centre_eV": -3.11, "lower_mark_eV": -4.2, "upper_mark_eV": -1.5}, "O 2p": {"electrons_per_atom": 4.9, "centre_eV": -2.19, "lower_mark_eV": -4.0, "upper_mark_eV": -0.6}}, "shares_within_0.3_eV_of_the_valence_band_top_percent": {"O 2p": 96, "Sm 5d": 1, "Ti 3d": 1, "the rest": 2}, "shares_within_0.3_eV_of_the_conduction_band_bottom_percent": {"Ti 3d": 89, "Sm 5d": 7, "O 2p": 4}, "shares_of_the_highest_filled_state_percent": {"O 2p": 98, "the rest": 1}, "shares_of_the_lowest_empty_state_percent": {"Ti 3d": 92, "Sm 5d": 8}}, "ground_state": {"method": "r²SCAN", "program": "our DFT code", "energy_above_hull_meV_per_atom": 18, "magnetic_order_without_4f_moments": "none"}, "notes_on_the_results": {"notes": ["The highest energy at which Ba 5p holds most of the states is −9.97 eV, and the next band begins 5.15 eV above that."]}, "run_times": {"this_property": ["Our DFT code, r²SCAN single point with density of states, 2 runs (32 atoms, 196 k-points, 1,800-point k-mesh for the density of states): 3.1 to 3.4 min each on 16 vCPUs (AMD EPYC).", "Of these, the runs added for the analysis of the shells (methods run: r²SCAN) used 54 vCPU-minutes.", "Of these, the runs added for the analysis of the band edges (methods run: r²SCAN) used 50 vCPU-minutes.", "A calculation may also rest on runs that weren't added for it."]}}